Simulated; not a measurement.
{"formula": "LaAsO4", "space_group": "I4_1/a", "property": "point defect", "of": {"defect": "Si on As's site"}, "method": {"name": "r²SCAN supercell at one k-point, searched from several starting structures in PBEsol, corrected for its size, and set against HSE06's band edges", "program": "VASP 6.6.1, with our DFT code for the band edges and the permittivity, and pydefect 0.10.1 for the correction", "known_error": "Twenty-four acceptors' levels were 0.26 eV from measured ones on average, and mostly too deep, and localised holes were up to 0.8 eV too deep; formation energies were 0.5 eV off for Schottky and Frenkel pairs, nearly all in halides, and a like calculation of neutral oxygen vacancies was 0.8 eV off."}, "notes": ["Charges from +3 to −1 were calculated, in a supercell of 60 atoms whose images lie 10.1 Å apart. There, at one mean-value k-point, away from Γ, VASP relaxed 19 defect structures with PBEsol, and then, with r²SCAN, the best at each charge that the defect held. A relaxation stops, often at its first step in the second functional, once it is predicted to gain under 4 meV more in the first or 8 meV in the second, and that gain is counted. One that runs out of steps may have up to 50 meV left. The size correction (after Kumagai and Oba) uses a static permittivity of 12.6 to 15.5 by axis.", "The remaining notes are on the crystal's structure and ground state.", "A real form can lie above another if it is made at high pressure or temperature. DFT can also misrank two forms, as r²SCAN puts rutile above anatase, and hcp Co above bcc.", "The gap in r²SCAN is typically 20 to 30% too narrow, by our tests."], "caution": "Some of these results are doubtful; see the notes after them.", "structure": {"origin_choice": 2, "cell": {"a": 5.189, "c": 11.881}, "sites": [["La", "4a", 0, 0.25, 0.125], ["As", "4b", 0, 0.25, 0.625], ["O", "16f", 0.129, 0.0061, 0.7014]], "relaxed_in": "r²SCAN", "starting_structure": "a calculated one from the Materials Project"}, "values": {"host_band_gap_eV": 6.28, "stable_charges": null, "transition_levels": [{"charges": "+2/+1", "above_valence_band_eV": null, "below_conduction_band_eV": null}, {"charges": "+1/0", "above_valence_band_eV": null, "below_conduction_band_eV": null}, {"charges": "0/-1", "above_valence_band_eV": 1.68, "below_conduction_band_eV": 4.59, "kind": "hole localised at the defect"}], "formation_energy_with_fermi_level_at_valence_band_top_eV": {"+2": 0.11, "+1": null, "0": 1.52, "-1": 3.2}, "formation_energy_with_fermi_level_in_mid_gap_eV": 0.06, "growth_for_these_energies": {"favours_the_defect": "most", "chemical_potentials_from_elements_at_0_K_eV": {"Si": -6.86, "As": -2.72}, "in_equilibrium_with": ["O₂ gas at 1000 K and 1 bar", "solid La₂Si₂O₇ from the Materials Project"]}, "unpaired_electrons": {"+2": 1, "+1": 0, "0": 1, "-1": 0}, "capture_of_a_carrier": {"charge_before": 0, "captures": "electron", "zero_phonon_line_eV": 4.59, "relaxation_energy_eV": 1.31, "mean_phonon_energy_meV": 59, "huang_rhys_factor": 22.2, "classical_barrier_to_nonradiative_capture_eV": 2.05, "emission_peak_if_radiative_eV": 3.28, "emission_width_at_300_K_eV": 0.73}}, "ground_state": {"method": "r²SCAN", "program": "our DFT code", "energy_above_hull_meV_per_atom": 8, "magnetic_order": "none"}, "notes_on_the_results": {"notes": ["Aligned by the mean electrostatic potential, HSE06's valence-band top lies 0.80 eV below r²SCAN's, and its conduction-band bottom 0.52 eV above r²SCAN's, whose gap is 4.96 eV with the supercell's settings. Unless it is said below, a deep level stays put while those edges move, so its depth changes by that edge's shift.", "The charges' crossing (+2/−1) lies 1.03 eV above the valence-band top. At the level (0/−1) the hole is localised on a single O (one with 2 La and 1 Si neighbours). Its energy is taken from the orbital that it empties, in the distorted cell with that orbital filled, since r²SCAN would spread it out, and moves with the valence-band top from r²SCAN to HSE06.", "At a charge of −1, it has 4 O at 1.65 Å, where As had 4 O at 1.70 Å. At a charge of +2, with one unpaired electron and 62% of the atoms' spin on one O, it has 4 O at 1.58 to 1.72 Å, where As had 4 O at 1.70 Å (of which 1 O is now 2.23 Å away), and lies 1.0 Å off the site, and one O atom has moved 1.2 Å off its site, and two O have formed a bond of 1.40 Å. At a charge of 0 the defect has the localised hole. 70% of its orbital is on one O, with 16% on another O nearby. The first O's bond to Si, of 1.65 Å, lengthens by 0.04 Å, and its 2 bonds to La, of 2.45 to 2.51 Å, lengthen by 0.21 Å.", "At a charge of 0 the defect can capture an electron from the conduction-band bottom, which frees 4.59 eV. The atoms then move, by 3.2 amu^½ Å in mass-weighted distance, and give 1.31 eV to phonons, so the emission peaks at 3.28 eV. Of that relaxation, 0.46 eV is the correction for the cell's size, mostly for the ions' polarisation beyond it. The motion and its forces are only those within the cell. By the forces that set off that motion, the phonons' mean energy is 59 meV, and so the Huang–Rhys factor is 22. That makes the band 0.66 eV wide at half its height in the cold, and 0.73 eV at 300 K. The two states' parabolas cross 2.1 eV up, which is the classical barrier to capture without light. Any error in HSE06's gap passes into these energies. Stiff modes rule the phonons' mean energy, so the Huang–Rhys factor is a lower bound. The electron is taken from its band's edge, though by this method it first traps itself in this crystal, by 1.19 eV, which would lower the zero-phonon line by as much. In our tests in GaN, this method's emission peaks were 0.15 to 0.9 eV too low.", "Much of the conduction-band bottom lies on La, whose 4f levels r²SCAN misplaces, so the defect's levels are less sure than usual.", "The closed shell at a charge of +1 came out unstable beside a stable open one, from whose structure it wasn't started. So a lower form or spin of it may have been missed, and its energy and levels aren't settled. By this method a hole also traps itself in the perfect crystal, by 0.72 eV, so no more than the rest of its depth binds it to the defect.", "These numbers aren't settled, and are only for information. The charges that came out stable are +2, 0 and −1. With the Fermi level at the valence-band top, the formation energy came out at 1.06 eV at a charge of +1. Counted from the valence-band top, the runs put the level (+2/0) at 0.70 eV.", "O₂ is taken as no richer than at 1000 K and 1 bar, and all else is at 0 K. With the Fermi level less than 3.07 eV below the conduction-band bottom its energy is below zero, so it would form until it had pushed the Fermi level back.", "Its structure at a charge of +1 isn't described here, and may differ by bonds that are broken or made. Only the nearest neighbours are listed, so longer bonds may be left out. HSE06 often makes so wide a gap too narrow, by a few tenths of an eV or, in the widest, by over 2 eV, so levels may lie further from one edge or both than is given, and one just inside the true gap may be missed. The edges' error also passes into the formation energies of charged states, and of those with a shallow or localised carrier.", "The remaining notes are on the crystal's structure and ground state.", "The crystal lies 8 meV per atom above another structure of this formula, one from the Materials Project in space group P2_1/c."]}, "run_times": {"this_property": ["Our DFT code, r²SCAN single point (12 atoms, 75 k-points): 8 s on 4 vCPUs (Intel Xeon).", "Our DFT code, HSE06 single point with band energies (12 atoms, 32 k-points, bands at 4 k-points): 36 s on 16 vCPUs (Intel Xeon).", "Our DFT code, r²SCAN single point with band energies (12 atoms, 128 k-points, bands at 4 k-points): 7 s on 4 vCPUs (Intel Xeon).", "Our DFT code, r²SCAN DFPT Γ-point phonons, permittivity and Born charges with their ground state (12 atoms, 75 k-points, further k-points of its own for the field's response): 13 s on 16 vCPUs (AMD EPYC).", "pydefect, finite-size charge corrections, 25 runs: 2 to 3 s each on 4 vCPUs (AMD EPYC), summing to 63 s.", "Its runs, timed or not, include those on the perfect crystal, and any on an element, but not those behind its hull of competing phases."]}}